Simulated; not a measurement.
{"formula": "YCrOSe2", "space_group": "C2/m", "property": "band gap", "method": {"name": "HSE06, without phonons or spin–orbit coupling", "program": "dft", "known_error": "In our tests on 44 magnetic insulators of 3d metals, HSE06 missed the measured gap, mostly an edge of absorption, by 0.7 eV on average, and was usually too wide."}, "notes": ["Whether the gap is direct is judged in the zone of the magnetic cell, which is twice as large as the crystal's primitive cell and folds its bands.", "HSE06 can hold up moments and open a false gap in a compound that is really a metal, as many with one d electron or a mixed valence are.", "The remaining notes are on the crystal's structure and ground state.", "r²SCAN can give a metal moments that are too large, or that the real one lacks, and can choose the wrong order."], "caution": "The crystal's structure or ground state is in some doubt; see the notes after the results.", "values": {"band_gap_eV": 0.37, "gap_type": "indirect", "least_direct_gap_eV": 1.16}, "structure": {"cell": {"a": 11.593, "b": 3.737, "c": 8.13, "beta": 91.82}, "sites": [["Y", "4i", 0.2283, 0, 0.3114], ["Cr", "2a", 0, 0, 0], ["Cr", "2d", 0, 0.5, 0.5], ["O", "4i", 0.3329, 0, 0.5584], ["Se", "4i", 0.0525, 0, 0.7018], ["Se", "4i", 0.3564, 0, 0.9637]], "relaxed_in": "r²SCAN", "starting_structure": "a calculated one, made by putting other elements into a structure from the Materials Project or the Crystallography Open Database and relaxing it with the learned potential PET-OMat"}, "ground_state": {"method": "r²SCAN", "program": "dft", "energy_above_hull_meV_per_atom": 36, "band_gap_eV": 0.0, "magnetic_order": "antiferromagnetic", "kind_of_order_is_decided_in_this_method": false}, "notes_on_the_results": {"notes": ["The remaining notes are on the crystal's structure and ground state.", "The magnetic order is undecided, since the lowest states are too close to rank with confidence.", "The ground state's bands, in r²SCAN, touch or overlap only slightly, and that functional can close a real gap."]}, "run_times": {"this_property": ["HSE06 single point with band energies (20 atoms, 48 k-points, bands at 4 k-points, spin-polarised): 86 s on 16 vCPUs (AMD EPYC).", "HSE06 single point with band energies (20 atoms, 48 k-points, bands at 4 k-points, spin-polarised): 63 s on 32 vCPUs (AMD EPYC).", "PBEsol+U single point, 6 runs (20 atoms, 8 k-points, spin-polarised): 10 to 12 s each on 4 vCPUs (AMD EPYC), summing to 67 s.", "PBEsol+U search for the lowest filling of the orbitals (20 atoms, 8 k-points, spin-polarised, light settings): 17 s on 4 vCPUs (AMD EPYC).", "Together these used 62 vCPU-minutes."]}}